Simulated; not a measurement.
{"formula": "SrScRuO6", "space_group": "P312", "property": "magnetocrystalline anisotropy and orbital moments", "method": {"name": "r²SCAN with spin–orbit coupling, by second variation with a local stand-in for r²SCAN's exchange–correlation kernel in the spins' response", "program": "dft", "known_error": "On 20 ferromagnetic metals in our tests, given their measured structures and orders, it had the measured easy direction for 15 and the anisotropy constant within a factor of two for 10, but another order can reverse its sign."}, "notes": ["These values belong to the calculated collinear order, which may well not be the real one, and another order would have others.", "The finest k-mesh has 2,744 points, with 80 empty bands and a smearing of 0.1 eV.", "The remaining notes are on the crystal's structure and ground state.", "Without a U, r²SCAN can turn an insulating oxide or halide with moments into a metal.", "r²SCAN can give a metal moments that are too large, or that the real one lacks, and can choose the wrong order."], "caution": "The crystal's structure or ground state is in some doubt; see the notes after the results.", "values": {"anisotropy_constant_MJ_per_m3": null}, "structure": {"cell": {"a": 5.277, "c": 5.287}, "sites": [["Sr", "1a", 0, 0, 0], ["Sc", "1d", "1/3", "2/3", 0.5], ["Ru", "1f", "2/3", "1/3", 0.5], ["O", "6l", 0.3872, 0.0284, 0.7025]], "relaxed_in": "r²SCAN", "starting_structure": "a calculated one from the Alexandria database"}, "ground_state": {"method": "r²SCAN", "program": "dft", "energy_above_hull_meV_per_atom": 155, "magnetic_order": "ferromagnetic", "kind_of_order_is_decided_in_this_method": false}, "notes_on_the_results": {"notes": ["None of the figures below is given as a value, since it is an oxide or a halide that comes out as a metal, which is often false and then spoils the anisotropy.", "Spin–orbit coupling is added to the collinear state by second variation. In r²SCAN the spin moments within atomic spheres are Ru 0.60 μB. The net spin moment gives μ₀M = 0.09 T.", "The spins come out lying in the plane at right angles to c. Along c they cost 0.85 meV per magnetic atom more, so K = −1.07 MJ/m³, to within about 0.41 from the k-points and their smearing.", "Orbital moments within atomic spheres, in second variation, with the spins along c and then along [1 −1 0], and positive where parallel to the atom's spin: Sc 0.004 and 0.003; Ru −0.066 and −0.079; O −0.003 and −0.004 μB.", "The remaining notes are on the crystal's structure and ground state.", "The magnetic order is undecided, since the lowest states are too close to rank with confidence.", "The Ru ions lie on a symmetry axis and, by a rough count from the net moment, may have their d level partly filled. Uniform strains that split it led to no clearly lower state, but no run started from a Jahn–Teller distortion that alternates from ion to ion. So r²SCAN could have missed a gap that needs such a distortion, or an order of the orbitals or charges.", "The ground state leaves out spin–orbit coupling, which is strong on Ru, and can change or remove the moments, and with them the order and any gap."]}, "run_times": {"this_property": ["r²SCAN single point with force-theorem magnetic anisotropy (9 atoms, 7×7×7 k-mesh, spin-polarised): 94 s on 4 vCPUs (AMD EPYC).", "r²SCAN single point with force-theorem magnetic anisotropy (9 atoms, 7×7×7 k-mesh, 14×14×14 k-mesh for the non-self-consistent bands, spin-polarised): 80 s on 16 vCPUs (AMD EPYC).", "pymatgen, Ewald sums of magnetic dipoles: 1 s on 4 vCPUs (AMD EPYC).", "Together these used 28 vCPU-minutes."]}}